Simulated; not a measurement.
{"formula": "Y4RhIr2", "space_group": "R-3m", "property": "Mössbauer parameters", "of": {"nucleus": "193Ir"}, "method": {"name": "r²SCAN", "program": "dft", "known_error": "These runs use's own PAW data, which differ from the ground state's."}, "notes": ["Spin–orbit coupling is left out, which can move the gradients at and beside Ir. In our tests it moved some heavy elements' by next to nothing, and Bi's in Bi₂Se₃ by over half."], "structure": {"cell": {"a": 4.802, "c": 23.571}, "sites": [["Y", "6c", 0, 0, 0.1257], ["Y", "6c", 0, 0, 0.3763], ["Rh", "3a", 0, 0, 0], ["Ir", "6c", 0, 0, 0.2503]], "relaxed_in": "r²SCAN", "starting_structure": "a calculated one from the Alexandria database"}, "values": {"sites": {"Ir": {"isomer_shift_mm_per_s": 2.32, "quadrupole_splitting_mm_per_s": -0.14, "Vzz_1e21_V_per_m2": -0.9, "asymmetry": 0, "Vzz_axis": "along c (towards a neighbouring Y)"}}}, "ground_state": {"method": "r²SCAN", "program": "dft", "energy_above_hull_meV_per_atom": 0, "magnetic_order": "none"}, "notes_on_the_results": {"notes": ["The parameters are for atoms at rest. Velocities are for the γ ray of 73 keV. The splitting has the sign of eQVzz, for the ground level's tabulated quadrupole moment Q of +751 mb (Stone, IAEA, INDC(NDS)-0833, 2021).", "At Ir, a coarser mesh of k-points changes the quadrupole splitting by 0.02 mm/s.", "By Löwdin's projections in the DFT code, Ir's d orbitals hold 8.18 electrons, and dxy + dx²−y² − (dxz + dyz)/2 − dz² is 0.00, with z along the axis of Vzz. These counts move charge from anions to cations, so they compare only between sites with like neighbours, and to about 0.03 electron. A positive imbalance makes Vzz more positive, but uneven p orbitals, which aren't counted, often outweigh it.", "The isomer shift is against Ir metal, from the density at the nucleus by a straight line that is fitted to the measured shifts of 7 sites. So few sites make the known error itself unsure, and five of them are complex ions, which we calculated in salts of our own choice."]}, "run_times": {"this_property": ["r²SCAN single point with electric field gradients (7 atoms, 2,916 k-points): 2.0 min on 4 vCPUs (Intel Xeon).", "r²SCAN single point with electric field gradients on a coarser k-mesh as a check (7 atoms, 1,323 k-points): 28 s on 4 vCPUs (Intel Xeon).", "r²SCAN single point (7 atoms, 500 k-points): 15 s on 4 vCPUs (AMD EPYC).", "Together these used 11 vCPU-minutes."]}}